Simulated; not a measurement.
{"formula": "Rb2GeVF6", "space_group": "Fm-3m", "property": "effective masses", "method": {"name": "r²SCAN+U without spin–orbit coupling or phonons, as the bare bands' conductivity masses, averaged over each edge's carriers at 300 K", "program": "The DFT code and BoltzTraP2 26.3.1"}, "notes": ["The distance to the next band is the least at one k-point, among the states within 0.1 eV of the edge.", "A density-of-states mass is that of one band with both spins which would hold as many carriers.", "The moments are held in their order, which a real crystal may have lost at 300 K. Another order, even of nearly the same energy, can halve or double a heavy mass.", "These masses can depend strongly on the U, and with the same U two codes differed by a quarter in one of our tests. Real carriers in such a crystal may hop as small polarons, which are left out.", "Coordinates of k are in the reciprocal axes of the conventional cell.", "The remaining notes are on the crystal's structure and ground state.", "In our tests on five chlorides and bromides, the gap in r²SCAN with a U was up to 1.5 eV too narrow. We have tested no fluoride, whose gap may be several eV too narrow.", "r²SCAN+U can choose the wrong magnetic order, or give one to a crystal that really has none."], "caution": "Some of these results are doubtful; see the notes after them.", "values": {"electron_mass_mₑ": 0.88, "electron_density_of_states_mass_mₑ": 2.2, "effective_density_of_conduction_states_at_300_K_per_cm3": 8.3e+19, "conduction_bottom_at": "near k = (0.47, 0, 0)", "distance_to_the_next_conduction_band_of_its_spin_eV": 0.26, "distance_to_the_conduction_bottom_of_the_other_spin_eV": 0.25, "hole_mass_mₑ": 28, "hole_density_of_states_mass_mₑ": 27, "effective_density_of_valence_states_at_300_K_per_cm3": 3.6e+21, "valence_top_at": "X", "distance_to_the_next_valence_band_of_its_spin_eV": 0.0, "distance_to_the_valence_top_of_the_other_spin_eV": 2.44}, "structure": {"cell": {"a": 8.611}, "sites": [["Rb", "8c", 0.25, 0.25, 0.25], ["Ge", "4a", 0, 0, 0], ["V", "4b", 0.5, 0.5, 0.5], ["F", "24e", 0.2577, 0, 0]], "relaxed_in": "r²SCAN+U (U = 1 eV on V)", "starting_structure": "a calculated one from the Alexandria database"}, "ground_state": {"method": "r²SCAN+U", "program": "dft", "energy_above_hull_meV_per_atom": 171, "magnetic_order": "ferromagnetic", "kind_of_order_is_decided_in_this_method": false}, "notes_on_the_results": {"notes": ["Two bands of one spin meet at the valence top, to within 5 meV.", "The remaining notes are on the crystal's structure and ground state.", "The magnetic order is undecided, since the lowest states are too close to rank with confidence.", "The gap depends on the order: in r²SCAN+U and on the same k-points, another state, with opposed spins and no net moment, has a gap that is 0.13 eV wider."], "on_the_method": {"known_error": "We have no test on magnets or on bands as narrow as its holes', whose masses depend strongly on the functional and the U, and whose real carriers often hop as small polarons."}}, "run_times": {"this_property": ["r²SCAN+U single point with band energies, 2 runs (10 atoms, 6×6×6 k-mesh, spin-polarised): 9 s (bands at 2 k-points) and 23 s (bands at 20 k-points) on 4 vCPUs (Intel Xeon).", "r²SCAN+U single point with band energies, 5 runs (10 atoms, 6×6×6 k-mesh, spin-polarised): from 8 s (bands at 61 k-points) to 33 s (bands at 320 k-points) on 16 vCPUs (Intel Xeon), summing to 76 s.", "BoltzTraP2, band interpolation and Boltzmann transport (10 atoms, 7 bands, 411 irreducible k-points): 22 s on 4 vCPUs (Intel Xeon).", "Together these used 24 vCPU-minutes."]}}